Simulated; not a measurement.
{"material": "amorphous SiO₂/largely crystalline HfO₂ with an oxide layer of 75% Ge and 25% Po", "family": "dipole layers between amorphous silica and largely crystalline hafnia", "design": {"dopant": "Po", "codopant": "Ge", "share": 75}, "added_cations_1e14_per_cm2": {"Ge": 5.44, "Po": 1.81}, "method": "Learned potentials made this structure. NEP89 quenched the two films, and PET-MAD relaxed them, and then, with every mass set to 25 u, melted the middle of the stack at 5000 K, held it at 3200 K for 4.5 ps, cooled it to 1400 K in 9 ps and then to 100 K, and relaxed it. r²SCAN at 500 eV (PAW, Γ point, dipole correction) then relaxed it for up to 12 steps, towards 0.12 eV/Å. Atoms tagged 0 stayed where the potentials put them, and those tagged 2 moved as one body. The undoped stacks' and crystalline oxides' values were calculated beforehand in the DFT code, with the same PAW files. A threshold shift is the vacuum step of a blank, which is the same stack with a layer of HfO₂, less this stack's.", "check_against_measurements": "This method missed its check: for six elements, differences between mean shifts were 0.32 V off, where 0.25 was allowed and predicting no change gives 0.44. That supports a large change's direction, and not its size. The other quantities are unchecked. No measured shift was compared for Ge. No measured shift was compared for Po.", "limits": "There is no silicon channel, gate metal or fixed charge, and the layer was put at the interface by hand. The potentials have no explicit long-range electrostatics. PET-MAD's energies favour large dipoles more than r²SCAN's do, so it probably exaggerates differences between layers. The slab's free faces can set its gap. The melt's height is fixed by an assumed volume for each oxide, which the added thickness mostly repeats.", "note": "This is one small glass. Its step scatters from glass to glass by 0.6 to 1.2 V, depending on the layer, so only the mean of many is a prediction. A state's shares are as the DFT code divides it among the atoms, and another division would give other shares.", "zero_of_the_shifts": "The blank only adds HfO₂ to HfO₂, which should shift nothing, yet its vacuum step lies 0.26 ± 0.05 V from that of the stack with no layer, for an unknown cause. So the zero of these shifts is unsure by about that much, and those from the blank were mostly more negative than the measured ones.", "threshold_shift_of_all_cells_V": {"mean": -0.609, "standard_error": 0.074, "cells": 126, "mean_from_the_stack_with_no_layer": -0.348}, "r2SCAN": {"vacuum_step_hafnia_less_silica_eV": -1.088, "slab_gap_eV": 2.674, "highest_filled_state_shares": {"O": 0.95, "Si": 0.0, "Hf": 0.05, "Ge": 0.0, "Po": 0.0}, "lowest_empty_state_shares": {"O": 0.44, "Si": 0.02, "Hf": 0.02, "Ge": 0.03, "Po": 0.5}, "threshold_shift_V": -0.483, "largest_force_left_eV_per_angstrom": 0.472, "dopants": {"Ge": {"effective_coordination_number": 4.25, "oxygen_bond_angstrom": 1.779, "share_of_its_oxygens_on_Si": 0.0, "share_of_its_oxygens_on_Hf": 0.68}, "Po": {"effective_coordination_number": 3.71, "oxygen_bond_angstrom": 2.085, "share_of_its_oxygens_on_Si": 0.12, "share_of_its_oxygens_on_Hf": 0.25}}, "Si_O_Si_bridges": 46, "oxygens_on_one_Si": 4, "O_O_bonds": 0}, "structure_from_the_learned_potentials": {"cell_angstrom": [10.5, 10.5, 29.0], "elements": "O Si Si O O Si Si O O Si O O O O O O Si Si O O O O O Si O O O O O Si O O Si Si Si O O O O O Si O Si O O Si O Si O O O O O O Si Si Si O Si O Si O O O O O Si Si Si O O O O O O O Hf O O Hf Hf O Hf O Hf O O Hf O O O Hf O O Hf O Hf O O Hf O O O O Hf O O O Hf Hf O O O Hf O Hf O Hf O O O Hf O Hf O Hf O O O Hf O O Hf O O Hf O Hf O O O Hf O O Ge O O Po O Ge O Ge O O Ge O O O O O Ge O O O Ge O O Po", "tags": "011101101001001000001100111100000101100011010011010001100011010011011000122121121211212112122221111211222212211222212111211221121211122122112122111111111111111111111111", "positions_angstrom": [[3.617, 1.126, 7.263], [0.173, 2.122, 11.391], [7.979, 0.937, 11.681], [8.015, 0.96, 10.065], [2.63, 7.328, 5.436], [6.878, 5.618, 11.592], [3.06, 1.336, 11.342], [6.095, 4.151, 5.673], [6.989, 6.605, 12.842], [1.507, 3.139, 6.059], [9.418, 0.23, 5.89], [1.802, 8.411, 9.702], [2.141, 4.634, 5.82], [0.182, 6.115, 5.882], [6.04, 2.842, 10.027], [10.441, 2.784, 5.727], [6.279, 2.517, 5.863], [1.749, 6.162, 6.212], [7.219, 9.412, 6.742], [8.988, 1.961, 7.813], [3.393, 10.332, 11.828], [9.402, 1.524, 12.259], [2.459, 2.173, 5.162], [8.832, 9.543, 6.843], [6.168, 4.268, 12.166], [4.574, 8.233, 11.067], [8.316, 5.299, 10.804], [2.091, 7.926, 12.119], [9.32, 8.074, 6.446], [2.61, 7.685, 8.532], [4.846, 8.746, 6.203], [6.202, 2.205, 7.462], [6.778, 5.261, 6.664], [8.892, 8.702, 11.897], [9.443, 6.507, 6.818], [0.0, 1.555, 9.875], [6.731, 1.74, 12.277], [1.699, 2.822, 7.654], [9.465, 6.393, 8.45], [7.808, 2.2, 5.412], [0.954, 8.013, 11.0], [5.943, 6.176, 10.401], [3.26, 8.761, 5.979], [8.41, 7.815, 10.601], [5.09, 1.649, 5.147], [9.194, 1.832, 6.188], [2.949, 1.543, 9.737], [3.506, 8.752, 12.155], [9.324, 9.931, 8.341], [0.17, 6.61, 10.771], [3.969, 6.852, 8.845], [2.619, 8.9, 7.457], [6.53, 4.688, 8.163], [1.58, 1.571, 11.959], [5.729, 2.822, 11.608], [3.077, 2.262, 8.29], [6.088, 8.315, 7.109], [6.265, 6.781, 6.619], [9.195, 6.471, 10.067], [0.154, 3.722, 11.71], [3.602, 1.123, 5.632], [4.195, 2.372, 11.889], [8.343, 5.433, 6.319], [1.749, 6.509, 7.82], [7.83, 9.9, 12.104], [8.993, 4.369, 18.282], [5.746, 3.326, 8.54], [9.245, 0.936, 9.022], [5.165, 7.424, 9.801], [5.972, 8.356, 8.742], [3.092, 10.142, 5.129], [4.138, 3.494, 8.39], [5.439, 0.967, 15.733], [0.427, 7.789, 21.847], [0.476, 9.54, 23.802], [7.893, 9.278, 16.073], [1.842, 9.539, 22.327], [10.227, 0.257, 15.68], [5.237, 2.588, 18.214], [7.09, 2.532, 22.346], [0.552, 7.849, 19.697], [5.679, 0.787, 21.857], [9.294, 2.611, 17.507], [2.553, 9.178, 16.137], [9.682, 4.283, 23.438], [4.818, 9.06, 17.251], [8.534, 9.536, 23.867], [10.32, 4.501, 19.746], [9.683, 9.332, 20.212], [8.202, 4.282, 22.059], [9.522, 0.494, 18.041], [7.09, 6.033, 22.345], [3.277, 9.537, 23.862], [8.536, 6.036, 23.867], [1.841, 2.538, 22.324], [0.023, 8.381, 15.923], [8.091, 7.875, 19.759], [8.536, 6.383, 15.688], [2.898, 3.081, 16.742], [7.094, 9.534, 22.341], [1.752, 9.591, 20.09], [3.687, 6.145, 16.622], [5.72, 2.532, 23.818], [5.675, 4.282, 21.859], [1.84, 6.039, 22.327], [2.956, 7.789, 22.043], [1.533, 6.009, 20.141], [8.205, 7.784, 22.054], [9.68, 7.785, 23.437], [5.896, 4.408, 19.574], [9.54, 6.466, 20.03], [5.676, 7.778, 21.859], [8.535, 2.532, 23.871], [9.682, 0.785, 23.436], [5.721, 6.03, 23.818], [2.956, 9.688, 18.224], [0.425, 4.287, 21.846], [6.025, 0.796, 19.634], [6.916, 9.496, 20.221], [6.187, 5.235, 17.79], [0.478, 2.538, 23.803], [2.991, 2.501, 18.696], [4.086, 0.565, 19.22], [4.424, 4.286, 23.439], [5.72, 9.534, 23.808], [2.418, 5.682, 18.252], [2.304, 7.778, 18.476], [2.959, 0.786, 22.041], [9.816, 2.445, 19.603], [4.424, 7.785, 23.439], [1.358, 3.952, 18.558], [0.63, 6.06, 17.33], [0.292, 0.674, 19.744], [2.955, 4.291, 22.043], [0.476, 6.036, 23.804], [4.225, 8.008, 15.55], [0.43, 0.792, 21.845], [4.425, 0.785, 23.438], [0.071, 3.053, 15.936], [1.847, 2.177, 20.284], [8.207, 0.784, 22.051], [7.447, 7.595, 14.525], [3.278, 2.537, 23.854], [3.278, 6.039, 23.859], [6.22, 10.025, 16.433], [10.399, 9.184, 11.422], [2.227, 1.078, 14.896], [10.326, 4.188, 13.783], [1.745, 0.804, 18.079], [10.234, 6.628, 15.98], [6.914, 6.121, 20.188], [5.262, 5.28, 16.35], [7.621, 2.565, 16.554], [9.047, 8.104, 13.376], [1.778, 2.628, 15.531], [3.78, 8.466, 13.703], [5.904, 8.999, 14.94], [6.787, 2.616, 20.203], [5.743, 6.555, 15.268], [9.303, 8.183, 18.093], [9.415, 9.598, 16.907], [0.486, 6.01, 14.47], [3.876, 4.488, 19.232], [1.746, 3.627, 14.052], [5.888, 2.434, 16.554], [5.274, 3.746, 15.544], [6.792, 0.289, 17.917], [1.194, 9.814, 14.675]]}, "structure_after_r2SCAN": {"cell_angstrom": [10.5, 10.5, 29.0], "elements": "O Si Si O O Si Si O O Si O O O O O O Si Si O O O O O Si O O O O O Si O O Si Si Si O O O O O Si O Si O O Si O Si O O O O O O Si Si Si O Si O Si O O O O O Si Si Si O O O O O O O Hf O O Hf Hf O Hf O Hf O O Hf O O O Hf O O Hf O Hf O O Hf O O O O Hf O O O Hf Hf O O O Hf O Hf O Hf O O O Hf O Hf O Hf O O O Hf O O Hf O O Hf O Hf O O O Hf O O Ge O O Po O Ge O Ge O O Ge O O O O O Ge O O O Ge O O Po", "tags": "011101101001001000001100111100000101100011010011010001100011010011011000122121121211212112122221111211222212211222212111211221121211122122112122111111111111111111111111", "positions_angstrom": [[3.617, 1.126, 7.263], [0.216, 2.082, 11.432], [8.026, 0.865, 11.716], [8.044, 0.883, 10.098], [2.63, 7.328, 5.436], [6.964, 5.53, 11.526], [3.101, 1.271, 11.333], [6.095, 4.151, 5.673], [7.188, 6.494, 12.777], [1.507, 3.139, 6.059], [9.418, 0.23, 5.89], [1.861, 8.423, 9.717], [2.141, 4.634, 5.82], [0.182, 6.115, 5.882], [6.06, 2.792, 10.006], [10.441, 2.784, 5.727], [6.279, 2.517, 5.863], [1.749, 6.162, 6.212], [7.219, 9.412, 6.742], [8.988, 1.961, 7.813], [3.514, 10.276, 11.806], [9.425, 1.504, 12.274], [2.459, 2.173, 5.162], [8.832, 9.543, 6.843], [6.227, 4.203, 12.121], [4.63, 8.142, 11.076], [8.389, 5.221, 10.726], [2.123, 7.96, 12.144], [9.32, 8.074, 6.446], [2.61, 7.685, 8.532], [4.846, 8.746, 6.203], [6.202, 2.205, 7.462], [6.778, 5.261, 6.664], [8.997, 8.65, 11.864], [9.443, 6.507, 6.818], [-0.007, 1.587, 9.888], [6.738, 1.643, 12.264], [1.699, 2.822, 7.654], [9.465, 6.393, 8.45], [7.808, 2.2, 5.412], [1.004, 8.017, 10.997], [6.003, 6.135, 10.371], [3.26, 8.761, 5.979], [8.46, 7.773, 10.588], [5.09, 1.649, 5.147], [9.194, 1.832, 6.188], [2.964, 1.526, 9.732], [3.595, 8.702, 12.162], [9.324, 9.931, 8.341], [0.236, 6.605, 10.758], [3.969, 6.852, 8.845], [2.619, 8.9, 7.457], [6.53, 4.688, 8.163], [1.608, 1.426, 11.939], [5.766, 2.75, 11.59], [3.077, 2.262, 8.29], [6.088, 8.315, 7.109], [6.265, 6.781, 6.619], [9.255, 6.436, 10.06], [0.334, 3.646, 11.876], [3.602, 1.123, 5.632], [4.225, 2.325, 11.877], [8.343, 5.433, 6.319], [1.749, 6.509, 7.82], [7.941, 9.824, 12.182], [9.674, 3.935, 18.023], [5.746, 3.326, 8.54], [9.252, 0.936, 9.032], [5.198, 7.375, 9.783], [5.972, 8.356, 8.742], [3.092, 10.142, 5.129], [4.138, 3.494, 8.39], [5.867, 0.65, 15.605], [0.999, 7.308, 21.75], [1.048, 9.059, 23.705], [8.275, 9.153, 15.671], [2.414, 9.058, 22.23], [10.584, -0.007, 15.749], [5.814, 2.195, 18.107], [7.662, 2.051, 22.249], [1.222, 7.309, 19.655], [6.251, 0.306, 21.76], [9.883, 2.115, 17.352], [2.902, 8.777, 16.163], [10.254, 3.802, 23.341], [5.245, 8.671, 17.078], [9.106, 9.055, 23.771], [10.939, 4.076, 19.57], [10.313, 8.724, 19.812], [8.774, 3.801, 21.962], [9.867, 0.07, 18.092], [7.662, 5.552, 22.248], [3.849, 9.056, 23.765], [9.108, 5.555, 23.77], [2.413, 2.057, 22.228], [0.344, 8.121, 16.182], [8.574, 7.349, 19.627], [9.033, 6.043, 15.546], [3.548, 2.444, 16.565], [7.666, 9.053, 22.244], [2.315, 9.156, 20.013], [4.142, 5.679, 16.492], [6.292, 2.051, 23.721], [6.247, 3.8, 21.762], [2.412, 5.558, 22.23], [3.528, 7.308, 21.946], [2.138, 5.462, 20.098], [8.777, 7.303, 21.957], [10.252, 7.304, 23.34], [6.462, 3.915, 19.498], [10.11, 6.001, 19.893], [6.248, 7.297, 21.762], [9.107, 2.051, 23.774], [10.254, 0.304, 23.339], [6.293, 5.549, 23.721], [3.484, 9.256, 18.182], [0.997, 3.806, 21.749], [6.607, 0.312, 19.525], [7.512, 9.06, 20.13], [6.665, 4.858, 17.729], [1.05, 2.057, 23.706], [3.552, 2.055, 18.562], [4.647, 0.154, 19.09], [4.996, 3.805, 23.343], [6.292, 9.053, 23.712], [3.095, 5.267, 18.243], [3.117, 7.304, 18.568], [3.531, 0.305, 21.944], [10.439, 2.043, 19.434], [4.996, 7.304, 23.343], [1.976, 3.583, 18.278], [1.044, 6.053, 17.726], [0.835, 0.21, 19.638], [3.527, 3.81, 21.947], [1.048, 5.555, 23.707], [4.573, 7.633, 15.418], [1.002, 0.311, 21.749], [4.997, 0.304, 23.341], [0.677, 2.651, 15.804], [2.42, 1.792, 20.162], [8.779, 0.304, 21.954], [7.843, 7.308, 14.471], [3.85, 2.056, 23.757], [3.85, 5.558, 23.762], [6.59, 9.667, 16.224], [10.45, 9.208, 11.328], [2.592, 0.678, 14.612], [10.875, 4.055, 13.997], [2.215, 0.364, 18.017], [10.588, 6.355, 16.281], [7.478, 5.585, 20.1], [5.782, 4.915, 16.267], [8.179, 2.106, 16.442], [9.342, 7.927, 13.259], [2.387, 2.237, 15.33], [3.909, 8.313, 13.688], [6.2, 8.626, 14.747], [7.385, 2.123, 20.084], [6.184, 6.24, 15.23], [8.932, 7.787, 17.768], [9.574, 9.278, 16.892], [1.129, 5.727, 14.938], [4.436, 4.032, 19.165], [2.289, 3.43, 14.0], [6.435, 2.067, 16.436], [5.894, 3.408, 15.424], [7.24, -0.202, 17.749], [1.478, 9.45, 14.786]]}, "run_times": ["melt and quench of 2 cells with the learned potential PET-MAD, 64 runs (168 atoms): 3,401 to 5,595 s each on 4 vCPUs (AMD EPYC, Intel Xeon).", "r²SCAN relaxation, 128 runs (168 atoms): 415 to 2,333 s each on 16 vCPUs (AMD EPYC, Intel Xeon).", "HSE06 single point, 4 runs (168 atoms): 967 to 1,011 s each on 16 vCPUs (AMD EPYC)."]}